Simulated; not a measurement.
{"formula": "CaPt3Ga2", "space_group": "P6/mmm", "property": "optical response and colour of a metal", "method": {"name": "r²SCAN", "program": "dft", "known_error": "In our tests on 21 metals, its reflectance near 633 nm missed the measured one by 4 percentage points in the median, but by 19 to 28 in copper, TiN and AuAl₂, and in an earlier test by 38 in VN."}, "notes": ["The spectrum is that of independent particles, without local fields or spin–orbit coupling. The free electrons' damping isn't calculated, but taken as 0.1 eV. The transitions between bands are smeared by 0.1 eV, and their lifetimes, which would smooth peaks and dips, are left out.", "The lowest plasmon is taken as the first energy at which ε₁ rises through zero with an ε₂ under 2, or under 5 if that zero is sharp. The strongest peak of energy loss can lie far higher. Over 8 eV ε₁ often grazes zero, so the plasmon can be many eV wide, and another zero could have counted. Its energy hasn't been tested against measurement."], "values": {"unscreened_plasma_energy_of_free_electrons_eV": 5.84, "least_unscreened_plasma_energy_over_polarisations_eV": 3.29, "polarisation_of_plasmon_and_onset": "along c", "lowest_plasmon_eV": 13.54, "interband_onset_eV": null, "reflectance_percent": {"450 nm": 68, "550 nm": 62, "633 nm": 64, "650 nm": 65}, "permittivity_at_633_nm": {"ε1": -8.3, "ε2": 12}, "dip_in_reflectance": {"wavelength_nm": 560, "reflectance_percent": 62}, "interband_ε2": {"0.5 eV": 35, "0.75 eV": 55, "1 eV": 39, "1.25 eV": 22, "1.5 eV": 19, "2 eV": 11, "3 eV": 5.3, "5 eV": 5.3}, "plasmonic_quality_−ε1/ε2_at_633_nm": 0.69, "colour_CIELAB": {"L*": 84, "a*": 1, "b*": -2, "C*": 2}, "sunlight_absorbed_by_an_opaque_piece_percent": 33, "daylight_through_a_10_nm_film_percent": 28, "width_of_hyperbolic_range_eV": 0.0, "absorption_of_a_small_sphere_in_water_um2_per_um3": {"400 to 700 nm": 22, "700 to 1350 nm": 4.1}, "mean_interband_ε2_from_800_to_2500_nm": 36}, "structure": {"cell": {"a": 5.597, "c": 3.936}, "sites": [["Ca", "1a", 0, 0, 0], ["Pt", "3g", 0.5, 0, 0.5], ["Ga", "2c", "1/3", "2/3", 0]], "relaxed_in": "r²SCAN", "starting_structure": "a calculated one from the Open Quantum Materials Database"}, "ground_state": {"method": "r²SCAN", "program": "dft", "energy_above_hull_meV_per_atom": 0, "magnetic_order": "none"}, "notes_on_the_results": {"notes": ["A reflectance is a flat surface's at normal incidence, and the colour is that of its mirror reflection in daylight. They and ε are means over polarisations. The film is free-standing, and the sunlight is AM1.5G. The sphere is far smaller than the wavelength, and a value for a range is a mean over photon energy. The dip is the lowest clear local minimum from 390 to 750 nm, and its place is only rough.", "The crystal is so anisotropic that the film is calculated from the whole tensor of ε, and not from its mean. The film's value is the daylight that passes through flat grains which are much wider than the wavelength, averaged over all their orientations, for unpolarised light that falls face on. A single crystal 10 nm thick would pass 25 to 33%, depending on its orientation. A film whose grains are far smaller than its thickness would pass 29%, by Bruggeman's effective medium. We haven't tested either model of the grains against a measured film, and grains of a size between them can give a value outside both.", "The free electrons' plasma energy is 5.84 eV (3.3 across c and 9.0 along c). The plasmon is given for light polarised along c, where the crystal conducts best. That polarisation's ε₁ first rises through zero at 4.16 eV, but with an ε₂ of 4.0 that is too damped to count as a plasmon. With such a loss a zero counts only if its width is under a fifth of its energy, and this one's width is 0.93 eV. The lowest zero that is sharp, or has little loss, is the plasmon at 13.54 eV.", "Up to 8 eV, the mean ε₂ of the transitions between bands has local peaks of 60 at 0.8 eV and 6.6 at 6.1 eV. For light polarised along c, the ε₂ of the transitions between bands is already over 1 at 0.3 eV, the lowest energy that is looked at, so no onset is given. A clear window, in which it stays under 1 just above the plasmon, is looked for only where the plasmon lies under 5 eV.", "At 633 nm, by axis, ε is −0.68 + 15i across c and −23 + 5.4i along c. Depending on the polarisation, it reflects 50% across c and 91% along c, a contrast of 41 points.", "Between 0.5 and 5 eV, a small sphere of it in water absorbs with its most prominent peak at 3.28 eV, where its cross-section for each volume is 65 μm² per μm³ and ε is −3.7 + 3.5i for the polarisation that absorbs most. The sphere's plasmon needs ε₁ near −3.5 and a small ε₂.", "From 3.35 eV to 4.16 eV, ε₁ is negative for one polarisation and positive for another, and that is the widest of several such stretches. But to count as hyperbolic it has to be larger in size than ε₂ in both, and no such range is 0.05 eV wide. Within that stretch it comes nearest at 3.71 eV, where ε is 1.9 + 6.5i across c and −1.4 + 4.5i along c."]}, "run_times": {"this_property": ["r²SCAN single point with independent-particle optics (6 atoms, 704 k-points, 99 bands, k·p interpolation between the k-points): 56 s on 4 vCPUs (AMD EPYC)."]}}